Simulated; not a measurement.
{"formula": "Y2CoOs3", "space_group": "R-3m", "property": "relaxed structure and formation energy", "method": {"name": "r²SCAN", "program": "our DFT code", "known_error": "On magnetic metals in our tests, it missed measured formation enthalpies by 0.08 eV per atom and volumes by 2% on average. Its competing phases and elements may have used any of our builds. Put on one zero, their energies agreed within 0.13 meV per atom in nine of ten, but about one magnetic run in fifty ended in another state."}, "notes": ["A learned potential took the relaxation's first steps, and DFT finished it. No distortion of lower symmetry was looked for, except any that an order of spins or orbitals brings, so the crystal may be unstable against one.", "The values with spin–orbit coupling rest on a further run, with no atom moved and the spins started along c. All the others leave it out. In our tests on six compounds, our DFT code and VASP differed by 0.01 eV per atom on average in the coupling's effect on the formation energy.", "The hull is built from a list of measured and predicted phases of these elements, in the same method. Most of those were relaxed by a learned potential and then loosely by DFT, which in a few left the potential's cell as it was.", "In our tests the cohesive energies of 22 transition metals missed by 0.4 eV per atom on average, and a compound carries its elements' errors in proportion.", "The states at the Fermi level are averaged over about 0.1 eV.", "The formation energy is relative to hcp Y (ferromagnetic in r²SCAN, unlike the real metal; the moments lower that metal by about 40 meV per Y atom), ferromagnetic fcc Co (lower in r²SCAN than its usual form) and hcp Os.", "Our list of phases has no other structure of this formula, so none was compared.", "r²SCAN puts the magnetic metals Cr, Fe and Co too low in energy beside many of their compounds, so one that has been made can seem unstable, most of all where that element is among its competing phases. In our tests, the formation energies of CoSb, Co₂P, Zr₂Co, HfCo₂, FeGe, FeSi and Cr₃Si lay about 0.1 to 0.2 eV per atom above measured ones, but those of Pt's alloys with Cr or Fe (CrPt₃, FePt, FePt₃ and Fe₃Pt) lay about as far below.", "r²SCAN can give a metal moments that are too large, or that the real one lacks, and can choose the wrong order."], "values": {"formation_energy_eV_per_atom": -0.281, "energy_above_hull_meV_per_atom": 13, "cohesive_energy_eV_per_atom": 6.5, "band_gap_eV": 0.0, "states_at_fermi_level_per_eV_per_atom": 0.68, "unenhanced_sommerfeld_coefficient_mJ_per_K2_per_mol_of_atoms": 1.61, "density_g_per_cm3": 12.89, "volume_Å3_per_atom": 17.33, "magnetic_order": "ferromagnetic", "kind_of_order_is_decided_in_this_method": true, "net_moment_μB_per_formula_unit": 1.12, "formation_energy_with_spin_orbit_eV_per_atom": -0.297, "band_gap_with_spin_orbit_eV": 0.0, "states_at_fermi_level_with_spin_orbit_per_eV_per_atom": 0.66, "dimensions_of_bonding": 3, "is_polar": false, "nearest_neighbours_Å": {"Os–Os": 2.63, "Co–Os": 2.65, "Y–Os": 3.09}, "neighbours": {"Y": "9 Os (6 at 3.09 and 3 at 3.11 Å), 3 Co at 3.09 Å and 4 Y (1 at 3.22 and 3 at 3.24 Å)", "Co": "6 Os at 2.65 Å and 6 Y at 3.09 Å [icosahedron]", "Os": "4 Os at 2.63 Å, 2 Co at 2.65 Å and 6 Y (4 at 3.09 and 2 at 3.11 Å) [icosahedron]"}, "lowest_mixture_of_other_formulas": [{"formula": "YOs2", "space_group": "P6_3/mmc", "share_of_atoms": 0.5, "formation_energy_eV_per_atom": -0.328, "structure_is_from": "the Materials Project"}, {"formula": "YCoOs", "space_group": "Imma", "share_of_atoms": 0.5, "formation_energy_eV_per_atom": -0.259, "structure_is_by_analogy": true}], "energy_above_that_mixture_meV_per_atom": 13}, "structure": {"cell": {"a": 5.266, "c": 12.99}, "sites": [["Y", "6c", 0, 0, 0.3759], ["Co", "3a", 0, 0, 0], ["Os", "9d", 0.5, 0, 0.5]], "relaxed_in": "r²SCAN", "before_relaxation": {"source": "a calculated one from the Alexandria database", "space_group": "R-3m", "cell": {"a": 5.268, "c": 13.099}, "sites": [["Y", "6c", 0, 0, 0.3758], ["Co", "3a", 0, 0, 0], ["Os", "9d", 0.5, 0, 0.5]]}}, "notes_on_the_results": {"notes": ["The relaxed crystal is itself among the listed phases, one from Alexandria."]}, "run_times": {"relaxation_and_ground_state": ["The learned potential PET-OMat, first guess at the structure, which DFT may not use (6 atoms): 8 s on 4 vCPUs (Intel Xeon).", "Our DFT code, r²SCAN single point, 6 runs: from 4 s (6 atoms, 432 k-points, light settings) to 14 s (6 atoms, 1,024 k-points, spin-polarised) on 4 vCPUs, summing to 52 s.", "Our DFT code, r²SCAN single point, 5 runs (spin-polarised): from 8 s (12 atoms, 216 k-points, light settings) to 50 s (24 atoms, 256 k-points) on 16 vCPUs, summing to 2.6 min.", "Our DFT code, r²SCAN relaxation, 4 runs (spin-polarised): from 11 s (6 atoms, 7×7×7 k-mesh, 5 steps) to 2.1 min (24 atoms, 98 k-points, 5 steps) on 16 vCPUs (Intel Xeon), summing to 3.9 min.", "Our DFT code, r²SCAN single point with band energies (6 atoms, 1,024 k-points, bands at 209 k-points, spin-polarised): 22 s on 16 vCPUs (Intel Xeon).", "Our DFT code, r²SCAN single point with density of states (6 atoms, 6×6×6 k-mesh, 12×12×12 k-mesh for the density of states, spin-polarised): 14 s on 16 vCPUs (Intel Xeon).", "Our DFT code, r²SCAN+SOC single point with density of states (6 atoms, 6×6×6 k-mesh, 12×12×12 k-mesh for the density of states): 11 s on 16 vCPUs (AMD EPYC).", "Together these used 2.0 vCPU-hours."]}}